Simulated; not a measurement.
{"formula": "KNaRhF6", "space_group": "P312", "property": "effective masses", "method": {"name": "r²SCAN without spin–orbit coupling or phonons, as the bare bands' conductivity masses, averaged over each edge's carriers at 300 K", "program": "The DFT code and BoltzTraP2 26.3.1"}, "notes": ["A carrier's mass is the harmonic mean over directions.", "The distance to the next band is the least at one k-point, among the states within 0.1 eV of the edge.", "The masses are averaged over magnetic domains.", "The moments are held in their order, which a real crystal may have lost at 300 K. Another order, even of nearly the same energy, can halve or double a heavy mass.", "Values are capped at 50 mₑ. A heavier mass is only rough, and the interpolation's noise can make it far too light.", "The remaining notes are on the crystal's structure and ground state.", "r²SCAN can choose the wrong magnetic order, or give one to a crystal that really has none."], "caution": "Some of these results are doubtful; see the notes after them.", "structure": {"cell": {"a": 5.635, "c": 5.483}, "sites": [["K", "1a", 0, 0, 0], ["Na", "1d", "1/3", "2/3", 0.5], ["Rh", "1f", "2/3", "1/3", 0.5], ["F", "6l", 0.3892, 0.0492, 0.6984]], "relaxed_in": "r²SCAN", "starting_structure": "a calculated one from the Alexandria database"}, "values": {"electron_mass_mₑ": "over 50", "electron_masses_by_direction_mₑ": {"in the ab plane": "over 50", "along c": "over 50"}, "electron_density_of_states_mass_mₑ": 25, "effective_density_of_conduction_states_at_300_K_per_cm3": 3.1e+21, "distance_to_the_next_conduction_band_of_its_spin_eV": 2.28, "hole_mass_mₑ": "over 50", "hole_masses_by_direction_mₑ": {"in the ab plane": "over 50", "along c": "over 50"}, "hole_density_of_states_mass_mₑ": 31, "effective_density_of_valence_states_at_300_K_per_cm3": 4.3e+21, "distance_to_the_next_valence_band_of_its_spin_eV": 0.01}, "ground_state": {"method": "r²SCAN", "program": "dft", "energy_above_hull_meV_per_atom": 21, "magnetic_order": "antiferromagnetic", "kind_of_order_is_decided_in_this_method": false}, "notes_on_the_results": {"notes": ["Electrons: 68 mₑ in the ab plane and 4900 along c, with a harmonic mean of 100. Their density-of-states mass, with all bands and valleys, is 24.8 mₑ. At the edge's own wavevector, the next band of its spin lies 2.38 eV higher. Among the states within 0.1 eV of the edge, that vertical distance falls to about 2.28 eV.", "Holes: 59 mₑ in the ab plane and 250 along c, with a harmonic mean of 79. Their density-of-states mass, with all bands and valleys, is 30.7 mₑ. At the edge's own wavevector, the next band of its spin lies 0.07 eV lower. Among the states within 0.1 eV of the edge, that vertical distance falls to about 0.01 eV.", "The gap of these bands, 0.56 eV, is well under HSE06's, 2.42, so their edges may be other states than the real ones, or have other shapes.", "The magnetic cell is twice as large as the crystal's primitive cell. That folds the bands, so the next band can be the same one, brought from another wavevector.", "The remaining notes are on the crystal's structure and ground state.", "The magnetic order is undecided, since the lowest states are too close to rank with confidence.", "The gap depends on the order: in r²SCAN and on the same k-points, another state, with a net moment of 1.0 μB per formula unit, has a gap that is 0.11 eV narrower.", "Without a U, the gap in r²SCAN of a compound with moments on an open d shell can be several times too narrow.", "The ground state leaves out spin–orbit coupling, which is strong on Rh, and can change or remove the moments, and with them the order and any gap."], "on_the_method": {"known_error": "We have no test on magnets or on bands as narrow as its electrons' and holes', whose masses depend strongly on the functional, and whose real carriers often hop as small polarons."}}, "run_times": {"this_property": ["r²SCAN single point with band energies, 4 runs (18 atoms, 192 k-points, spin-polarised): from 22 s (bands at 28 k-points) to 2.9 min (bands at 320 k-points) on 16 vCPUs, summing to 6.5 min.", "BoltzTraP2, band interpolation and Boltzmann transport (18 atoms, 10 bands, 56 irreducible k-points): 10 s on 4 vCPUs (Intel Xeon).", "Together these used 1.7 vCPU-hours."]}}